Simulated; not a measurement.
{"step": "CO* → C* + O*", "covered_by": "CO*, 12 in the cell, or 11.2 a nm²", "face": "RuAl(100)", "about": "Part of a network of reactions for the thermal atomic layer deposition of RuAl on itself. The slab was cut from the crystal at rev-vdW-DF2's lattice (a = 2.993 Å), and is 8.8 Å thick, with its lowest 57% of atoms held and Al outermost. In rev-vdW-DF2 it had the lowest surface energy of 8 endings of 5 low-index faces that aren't polar, each in its smallest cell, at chemical potentials midway between those of the film's equilibria with its two neighbouring solids. In rev-vdW-DF2's tests of this slab with Cl, CO and an adatom, a finer k-mesh than the energies' moved an energy of adsorption by up to 0.02 eV (0.9%), a wider cell (where the site was the same) by 0.02 eV (0.9%), and more held layers by 0.02 eV (1.2%), where the percentages are of those energies' mean size.", "method": "Plane-wave PAW DFT in our DFT code. rev-vdW-DF2 made the structures and vibrations, from starts that learned potentials proposed, and r²SCAN+rVV10, optB88-vdW and RPBE are single points on those structures. optB88-vdW is close kin to rev-vdW-DF2, so their agreement shows little. RPBE has no dispersion, so it binds large fragments too weakly, to the slab and to each other. A star marks what is adsorbed. Energies are electronic, with no zero-point energy unless they say so. PET-MAD ran with D3 dispersion. The slab is Al48Ru36, with its lowest 48 atoms held, in a cell of 1.07 nm² by 25 Å, with a dipole correction. Its k-mesh is 2×2 shifted for structures and 3×3 for energies, which are extrapolated from a Gaussian smearing of 0.2 eV. Each energy had a search for lower electronic states. rev-vdW-DF2's also tested for a magnet, and the other methods have spin only where it found one. In a bond or a structure the slab's atoms are marked (s) and the layer's (l), and z is from the slab's highest atom under the layer alone. Atoms count as bonded within 1.22 times the sum of their covalent radii plus 0.1 Å, and hollows of different stacking aren't told apart. Wavenumbers are with the slab held still, so by the reduced mass the stretch of a bond to one of its atoms is too low, by up to about half where that atom is much the lighter. The layer is held still too, so the stretch of a heavy atom's bond to one of its light atoms can be several times too low. The layer's copies are spectators, and whatever the equation names is added to them. Every structure has that same count, which stay whole on the slab but are arranged anew, and its energy is taken against the layer alone, as its own search arranged it, which needn't be the lowest way. What is added can squeeze the spectators into the rest of a small cell, which can cost more than on a wide face at this coverage. Only a metal atom that is added, bare or in a complex, may bond to spectators, and not if one of its ligands is their like. Any other bond to one counts as another species, and so as another step. Whether such a layer would form, or last at a process's temperature, isn't tested here. Each reactant and product is at its lowest found, in a cell of its own with the whole layer.", "the_layer_alone_in_rev-vdW-DF2": {"copies_by_their_bonds": {"C to 1 Al": 12}}, "search": "The learned potential PET-MAD began 18 scans and 40 guesses with the bonds half made, tried tops in 112 further arrangements of the spectators, and refined the lowest. DFT tried 2 of its lowest paths, and a lower one may exist. Moves between sites, of the spectators too, are taken to be faster than the step.", "known_errors": ["Against 15 barriers of small molecules on Ru, Rh, Ir and NiAl, derived from measurements (three are those of functionals that match molecular beams, one of them RPBE), the mean absolute error was 0.41 eV (46% of the mean size) in rev-vdW-DF2, 0.50 (55%) in r²SCAN+rVV10, 0.35 (39%) in optB88-vdW and 0.16 (18%) in RPBE. On average rev-vdW-DF2 put the 7 from the gas 0.56 eV (77%) too low, the 5 splittings on the surface 0.29 eV (31%) too low and the 3 recombinations 0.28 eV (22%) too high. In rev-vdW-DF2, 29 differences between them of over 0.2 eV (0.87 on average) were 58% off, and 86% had the right sign. So rev-vdW-DF2 missed our pass mark (0.2 eV and 25%, with differences under 50% off and 85% right in sign). RPBE met it. Trends between faces are barely tested. No measured case had a halogen, a precursor or a large ligand, or was on Mo or a silicide.", "That check is of clean faces. Among spectators only two values were checked, water's binding among O on Ru and CO's barrier to burning among O on Rh (with 0.44 of a layer, against the measured 0.5), and the mean absolute error was 0.18 eV (20% of the mean size) in rev-vdW-DF2, 0.33 (37%) in r²SCAN+rVV10, 0.18 (21%) in optB88-vdW and 0.27 (30%) in RPBE. These are too few for a pass.", "A lower arrangement may exist. A fragment that is no step's reactant has seldom had such a start.", "Of 161 random states and tops on covered faces, a search twice as long from another seed found one lower by over 0.1 eV for 29 (18%), by 1.12 eV at most, and only a higher one for 25. It found one for 1 of the 2 that had none.", "In 14 random cases with no spin in the narrower cells, VASP's r²SCAN+rVV10 gave the saddles' heights over their two ends within 0.008 eV of this program's on average (1.0% of their mean size), and 0.04 eV at worst."], "outcome": "The top is a saddle that was converged on DFT's forces, with a negative curvature along its mode. DFT relaxations from its two sides gave the structures before and after it. Those could stop at 0.05 eV/Å, so either may be a shelf and no true minimum.", "top_above_the_reactants_eV": {"covered": {"rev-vdW-DF2": 2.01, "r²SCAN+rVV10": 1.9, "optB88-vdW": 2.24, "RPBE": 3.35, "range": "1.45 eV, 61% of their mean size (0.34 eV without RPBE)"}, "clean": {"rev-vdW-DF2": 0.68, "r²SCAN+rVV10": 0.87, "optB88-vdW": 0.61, "RPBE": 1.0}}, "top_above_the_free_molecule_eV": {"covered": {"rev-vdW-DF2": 1.94, "r²SCAN+rVV10": 1.82, "optB88-vdW": 2.13, "RPBE": 3.37, "range": "1.55 eV, 67% of their mean size (0.31 eV without RPBE)", "signs": "agree"}, "clean": {"rev-vdW-DF2": -0.18, "r²SCAN+rVV10": 0.01, "optB88-vdW": -0.26, "RPBE": 0.41}}, "top_above_the_products_eV": {"covered": {"rev-vdW-DF2": 1.45, "r²SCAN+rVV10": 1.61, "optB88-vdW": 1.56, "RPBE": 1.58, "range": "0.16 eV, 10% of their mean size (0.16 eV without RPBE)"}, "clean": {"rev-vdW-DF2": 1.15, "r²SCAN+rVV10": 1.16, "optB88-vdW": 1.2, "RPBE": 1.27}}, "reaction_energy_eV": {"covered": {"rev-vdW-DF2": 0.56, "r²SCAN+rVV10": 0.29, "optB88-vdW": 0.69, "RPBE": 1.77, "range": "1.48 eV, 179% of their mean size (0.40 eV without RPBE)", "signs": "agree"}, "clean": {"rev-vdW-DF2": -0.47, "r²SCAN+rVV10": -0.29, "optB88-vdW": -0.59, "RPBE": -0.27}}, "rise_of_the_top_from_the_clean_face_eV": {"rev-vdW-DF2": 2.12, "r²SCAN+rVV10": 1.81, "optB88-vdW": 2.39, "RPBE": 2.96, "range": "1.15 eV, 50% of their mean size (0.58 eV without RPBE)", "signs": "agree"}, "rates": {"about": "By transition-state theory, at kT/h over the highest in free energy of the top and the two sides, with no tunnelling, diffusion or count of equivalent paths. Where two fragments meet, a constant is per site, and is to be multiplied by both coverages. The adsorbate's atoms vibrate harmonically on a rigid slab, with imaginary modes and those under 50 cm⁻¹ raised to that, which understates the entropy of what is loosely bound. They leave out the layer's own vibrations and the entropy of its arrangements.", "°C": [200, 300, 400], "forward": {"rev-vdW-DF2_zero_point_change_to_the_top_eV": 0.01, "rev-vdW-DF2_prefactor_over_the_top_at_300_°C_per_s": "1.5e+09", "log10_rate_constant_per_s": {"rev-vdW-DF2": [-12.2, -8.6, -6.0], "r²SCAN+rVV10": [-11.1, -7.6, -5.2], "optB88-vdW": [-14.7, -10.6, -7.8], "RPBE": [-26.5, -20.4, -16.1], "range": [15.4, 12.8, 10.9], "range_without_RPBE": [3.6, 3.0, 2.6]}}, "backward": {"rev-vdW-DF2_zero_point_change_to_the_top_eV": -0.02, "rev-vdW-DF2_prefactor_over_the_top_at_300_°C_per_s": "6.0e+12", "log10_rate_constant_per_s": {"rev-vdW-DF2": [-2.4, 0.2, 2.1], "r²SCAN+rVV10": [-4.2, -1.2, 0.9], "optB88-vdW": [-3.6, -0.7, 1.3], "RPBE": [-3.9, -0.9, 1.1], "range": [1.8, 1.4, 1.2], "range_without_RPBE": [1.8, 1.4, 1.2]}}, "from_the_gas": {"about": "Of an ideal gas that is trapped at every collision, and then either leaves or takes this step, on 15 sites a nm². It assumes a free way to where the path begins, which may be a ready hole in the layer, so the real chance may be orders of magnitude lower.", "collisions_per_site_and_s_at_10_Pa": [15000.0, 14000.0, 13000.0], "log10_chance_per_collision_if_the_way_in_is_free": {"rev-vdW-DF2": [-25.1, -21.4, -18.8], "r²SCAN+rVV10": [-23.8, -20.4, -17.9], "optB88-vdW": [-27.1, -23.1, -20.2], "RPBE": [-40.3, -34.0, -29.5], "range": [16.5, 13.6, 11.6], "range_without_RPBE": [3.3, 2.7, 2.3]}}}, "in_rev-vdW-DF2": {"apart": {"CO*": "it lies clear of the slab", "C*": "C to 2 Al and 2 Ru", "O*": "O to 2 Al and 1 Ru"}, "along_the_path": {"before": {"eV_against_the_top_on_the_structures_mesh": -0.36, "parting_C1–O2_Å": 1.41, "bonded": "C to 3 Al and 2 Ru; O to 2 Al"}, "top": {"eV_against_the_top_on_the_structures_mesh": 0.0, "parting_C1–O2_Å": 1.9, "bonded": "C to 3 Al and 2 Ru; O to 2 Al"}, "after": {"eV_against_the_top_on_the_structures_mesh": -0.86, "parting_C1–O2_Å": 2.92, "bonded": "C to 2 Al and 2 Ru; O to 2 Al"}}, "at_the_top": {"bonds_to_the_slab_Å": {"C1–Ru(s)": [1.88, 1.97], "C1–Al(s)": [1.98, 2.12, 2.47], "O2–Al(s)": [1.82, 1.83]}, "bader_charge_e": -2.37, "bader_charges_e": {"C1": -1.03, "O2": -1.34}, "work_function_eV": {"the_layer_alone": 5.19, "with_it": 5.08}, "wavenumbers_cm-1": "269i 381 473 505 555 646", "to_the_nearest_spectators_Å": ["O2–C(l) 2.46", "C1–C(l) 2.75", "O2–C(l) 3.04"], "structure_Å": "C1 0.00 0.00 0.01; O2 1.19 0.44 1.42; Ru(s) 0.85 -0.77 -1.47; Ru(s) -1.41 0.93 -1.00; Al(s) -1.31 -1.47 0.15; Al(s) 0.63 1.94 0.56; Al(s) 2.46 -0.06 0.21; C(l) 0.34 2.43 2.59; C(l) -1.09 -1.37 2.14; C(l) 4.05 1.33 1.96"}}, "notes": ["CO* is bound differently on the clean face (C to 1 Al), so the two faces' values are of unlike states."], "doubts": ["Some of these results are doubtful; see the notes after them."], "notes_on_the_results": {"doubts": ["In rev-vdW-DF2 2 of 3 starts of C* didn't stay as they were. The lowest of those bonded to a spectator, or changed or pushed off one, 1.15 eV below the given state, which may be short-lived.", "The top, with the layer, moves an atom of the slab by about 0.92 Å, so it doesn't simply lie on the face as that was cut."]}, "run_times": ["a search for a fragment's layers with the learned potential PET-MAD (132 atoms): 3,800 s on 16 vCPUs (AMD EPYC).", "anneals by molecular dynamics, and relaxations with a learned potential, and not DFT (108 atoms): 190 s on one shared H100.", "relaxations with a learned potential, and not DFT (108 atoms): 2 s on one shared H100.", "rev-vdW-DF2 relaxation of a slab in our DFT code, 5 runs (108 atoms): 61 to 256 s each on 16 vCPUs (AMD EPYC, Intel Xeon).", "rev-vdW-DF2 single point on a slab in our DFT code, with a search for lower electronic states, 3 runs (108 to 110 atoms): 19 to 302 s each on 16 vCPUs (AMD EPYC).", "a search for a fragment's poses with the learned potential PET-MAD (86 atoms): 110 s on 16 vCPUs (AMD EPYC).", "a search for a step's saddles with the learned potential PET-MAD, 2 runs (86 to 110 atoms): 360 to 1,906 s each on 16 vCPUs (AMD EPYC, Intel Xeon).", "a search for a fragment's poses among spectators with the learned potential PET-MAD (110 atoms): 453 s on 16 vCPUs (Intel Xeon).", "rev-vdW-DF2 search for a saddle and its ends in our DFT code, with the learned potential PET-MAD choosing the steps (110 atoms): 1,325 s on 16 vCPUs (Intel Xeon).", "r²SCAN+rVV10 single point on a slab in our DFT code, with a search for lower electronic states, 2 runs (108 to 110 atoms): 105 to 168 s each on 16 vCPUs (AMD EPYC).", "optB88-vdW single point on a slab in our DFT code, with a search for lower electronic states, 2 runs (108 to 110 atoms): 50 to 89 s each on 16 vCPUs (AMD EPYC, Intel Xeon).", "RPBE single point on a slab in our DFT code, with a search for lower electronic states, 2 runs (108 to 110 atoms): 37 to 67 s each on 16 vCPUs (AMD EPYC, Intel Xeon).", "rev-vdW-DF2 force constants of an adsorbate by finite differences in our DFT code (110 atoms): 213 s on 16 vCPUs (AMD EPYC)."]}